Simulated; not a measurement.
{"formula": "AgGaTe3", "space_group": "C2/c", "property": "refractive index and optical absorption", "method": {"name": "r²SCAN+rVV10 by independent particles, moved to HSE06's gap, without excitons, local fields, phonons or spin–orbit coupling", "program": "dft", "known_error": "In our tests on 54 crystals with direct gaps over 1.2 eV, it missed the refractive index measured below the gap by 3% on average, while Abbe numbers were about a quarter too high, and absorption near the edge was often only half the measured."}, "notes": ["Local fields, which are strong in a molecule or a molecular ion, would lower the index most along its bonds, and can halve the birefringence. If p, d or f levels of Te form a band edge, spin–orbit coupling mixes them, which can shrink the spread between polarisations.", "The onsets share the error of HSE06's gap. In our tests on 80 compounds of Cu or Ag, HSE06 missed the measured gap by 0.35 eV on average, and was usually too narrow.", "The remaining notes are on the crystal's structure and ground state.", "r²SCAN+rVV10 puts Cu's and Ag's filled d levels too high, so such a compound's gap is typically 0.6 to 1.1 eV too narrow, and can close."], "caution": "Some of these results are doubtful; see the notes after them.", "values": {"refractive_index_at_long_wavelengths": 5.5, "electronic_permittivity": 30.2, "refractive_index_at_589_nm": 2.88, "refractive_index_at_589_nm_by_polarisation": {"at 4° from a": 2.31, "along b": 3.15, "nearly perpendicular to the ab plane": 3.96}, "birefringence_at_long_wavelengths": 3.484, "birefringence_at_589_nm": 1.647, "abbe_number": null, "onset_of_direct_absorption_at_1_per_μm_eV": 0.48, "onset_above_band_gap_eV": 0.09, "onset_of_direct_absorption_at_10_per_μm_eV": 0.77, "direct_absorption_at_589_nm_per_μm": 43, "efficiency_of_an_ideal_solar_cell_0.5_μm_thick_by_direct_absorption_percent": 9.1}, "structure": {"cell": {"a": 11.852, "b": 13.356, "c": 7.411, "beta": 103.7}, "sites": [["Ag", "8f", 0.1329, 0.1535, 0.2988], ["Ga", "4e", 0, 0.498, 0.25], ["Ga", "4e", 0, 0.8349, 0.25], ["Te", "8f", 0.1149, 0.2853, 0.5688], ["Te", "8f", 0.1212, 0.3885, 0.0395], ["Te", "8f", 0.1368, 0.0461, 0.9883]], "relaxed_in": "r²SCAN+rVV10", "starting_structure": "a calculated one from the Alexandria database"}, "ground_state": {"method": "r²SCAN+rVV10", "program": "dft", "energy_above_hull_meV_per_atom": 88, "magnetic_order": "none"}, "notes_on_the_results": {"notes": ["Every transition is moved up by 0.18 eV, which makes the least direct gap 0.48 eV, as in HSE06. The band gap in HSE06 is 0.39 eV, and without phonons nothing is absorbed between the two.", "The transition across r²SCAN+rVV10's least direct gap, at Γ, is allowed: its Kane energy 2|p|²/m is 1.91 eV, as a mean over polarisations.", "Some polarisation reaches 1 per μm at 0.48 eV, and at 0.66 eV all of them do, a spread of 0.18 eV. The first polarisation lies along a and the last perpendicular to the ab plane, 90° apart.", "Up to 7 eV, the mean ε₂, smoothed by 0.1 eV, has peaks of 39 at 1.0 eV and 13 at 3.9 eV.", "Light of 589 nm lies above the direct gap, so the index there is the real part of a complex one, which we haven't tested and which can change fast with the wavelength. The mean index rises by 0.1978 from 656 to 486 nm, for an Abbe number of 9.5, which doesn't count, since the crystal absorbs at or near those wavelengths.", "Sunlight (AM1.5G) offers 67.1 mA/cm² above the band gap of 0.39 eV, of which a film 500 nm thick on a mirror, with no reflection at its front, absorbs 66.5 by direct transitions. With only the radiative loss of a perfect absorber with that gap, a film's efficiency would be 9.1%.", "The remaining notes are on the crystal's structure and ground state.", "The ground state's band edges weren't searched for again with spin–orbit coupling, so its gap with that may be too wide."]}, "run_times": {"this_property": ["HSE06 single point with band energies, 2 runs (20 atoms, 36 k-points): 81 s (bands at 5 k-points) and 83 s (bands at 12 k-points) on 32 vCPUs (Intel Xeon).", "HSE06 single point (20 atoms, 36 k-points): 26 s on 32 vCPUs (Intel Xeon).", "r²SCAN+rVV10 single point with independent-particle optics (20 atoms, 60 k-points, 30-point k-mesh for the optics, 261 bands, k·p interpolation between the k-points): 68 s on 16 vCPUs (Intel Xeon).", "r²SCAN+rVV10 single point with independent-particle optics (20 atoms, 60 k-points, 1 k-point for the optics, 26 empty bands): 42 s on 16 vCPUs (Intel Xeon).", "Together these used 2.2 vCPU-hours."]}}